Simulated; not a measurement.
{"film": "amorphous Si₃N₄", "gas": "H₂", "bond": "Si–N", "reaction": "Si–N + H₂ → Si–H + H–N", "method": "Plane-wave PAW DFT in VASP 6.6.1, at Γ, in fixed periodic cells with one molecule and no spin. The learned potential PET-MAD, with D3(BJ), proposed paths from each bond's roomiest sides, chose the bonds that DFT repeats, and chose the optimiser's steps. r²SCAN+rVV10 converged every minimum and saddle on its own forces at 400 eV, and relaxed down both sides of each saddle. Vibrations, and the energies that an outcome or a doubt quotes, are also at those settings. The other energies are single points at those structures, at 600 eV and with harder PAW datasets for most non-metals, in r²SCAN+rVV10, r²SCAN, rev-vdW-DF2 and PBE0-D3(BJ), of which the last three may prefer other structures. The top and the products were also tried as a triplet and with opposed spins, in r²SCAN+rVV10.", "cells": "The film is modelled by 6 periodic cells, with no surface, which were chosen from 32 for a low energy, a wide gap and few dangling bonds. First learned NEP potentials quenched them from the melt at a median of about 20 K/ps and a chosen density, with springs against gas molecules, and the learned PET-MAD-S 1.6 annealed those. r²SCAN, in an earlier build of our DFT code, then aged each by keeping whichever of over 100 local disturbances lowered it, and r²SCAN+rVV10 relaxed it to zero stress. This record uses 3 of them, with their atoms relaxed again in VASP.", "atoms_in_a_cell": {"N": 64, "Si": 48}, "check_against_measurements": "These reactions missed our check against the literature, which is thin, and covers only H₂O and H₂ at Si–O, Ge–O, Si–Si and Si–N. With zero-point energies, r²SCAN+rVV10's lowest energies of reaction were 0.5 to 1.6 eV under four measured enthalpies, in silica, a sodium silicate and amorphous silicon, with one sign right. That mean error of 1.1 eV, or 530% of their size, misses both our first mark of 35% and the looser 0.3 eV that replaced it. Looking afterwards, we found each measured value between our lowest and typical ones, so these quickly made cells' most strained bonds are probably weaker than those that such measurements see. Only two of three measured orders were right, as H₂ came out harder to free from silicon than from its nitride. Two barriers met their mark of 25% on average, which says little: H₂'s release from silicon was 36% too high, and SiO₂'s typical barrier for H₂O matched a value that a model only extrapolates from the growth of cracks.", "known_errors": "In 14 such reactions of small molecules, all four functionals put the top too low against CCSD(T), by 0.16 to 0.23 eV on average (12 to 18%). So their agreement doesn't bound the error, and a rate may be 10³ to 10⁴ times too high at 25 °C, though tunnelling would raise the true one. Their energies of reaction were 0.03 to 0.05 eV off (4 to 8%). At 26 bonds in films, none of them a sulphide or selenide, our second DFT code agreed in r²SCAN+rVV10 to about 0.01 eV (1 to 2%). So did a 2×2×2 mesh, but for In₂O₃ and silicon's Si–Si, where it was 0.05 to 0.08 eV higher (3 to 13%). The search can miss the molecule's lowest pose near a bond, which leaves a barrier too low. The rest is by the learned potential. In a cell twice as wide, tops moved by 0.05 eV on average (3%) and products by 0.08 eV (13%), mostly down. The choice of random bonds leaves a typical value unsure by about 0.2 eV (11% of a top, and 27% of an energy of reaction), and a lowest value depends on these cells' few most strained bonds. In eight cases of silicon's compounds with no metal, a search with twice the effort moved no lowest or median top or energy of reaction by over 0.07 eV (7% of their mean size).", "definitions": "The molecule H–Y splits across one of the film's bonds M–X, to give M–Y and X–H. Here M is Si, X is N, and Y is the molecule's other H. Energies over the free gas include the strain of making room in a cell of fixed volume, which a surface would spare, and which can outweigh the bonds' own energies in a dense film or for a large molecule. The molecule reacts alone, inside the film. A second molecule, a surface, a charge or a radical can lower the barrier greatly. Other reactions, as where H goes to an atom that isn't bonded to M, weren't searched, and may be easier or end lower. These products too may lie lower once they have moved further apart. The top is the path's highest saddle, and the barrier counts from the lowest minimum found before it, which is usually the intact molecule near the bond or bound to M. Its way through the film to that minimum isn't included, and may be the slower step. The potential also proposed other forms of the molecule and of the products near the path's two ends, and the ways between those and the path weren't followed. The energy of reaction is that of the products' lowest form found. Where the film relaxed lower once the gas was taken away, energies count from that. Rates are for one bond, by harmonic transition-state theory, with no tunnelling or back reaction. Only the molecule, M, X and X's own H vibrate, none more softly than 60 cm⁻¹. A prefactor goes with the barrier as given, and so holds the zero-point term. The rate at 1 bar is the rate once there times the chance that a molecule is there, in equilibrium with an ideal gas, and free energies have each gas at 1 bar. The film needn't last at these temperatures.", "search": "The cells have 581 such bonds. The potential searched 24 at random, and 24 more whose tops or products were their cell's lowest in a quicker look at the rest. At the random ones it found a saddle at 15, products that didn't last at 5, the molecule splitting at another bond first at 2 and other bonds reacting too or instead at 2. Those counts aren't DFT's.", "summary_eV": {"the lowest top over the free gas": {"r²SCAN+rVV10": 1.5, "r²SCAN": 1.61, "rev-vdW-DF2": 1.58, "PBE0-D3(BJ)": 1.36}, "the barrier at the bond with the lowest top": {"r²SCAN+rVV10": 0.65, "r²SCAN": 0.64, "rev-vdW-DF2": 0.69, "PBE0-D3(BJ)": 0.67}, "the lowest energy of reaction": {"r²SCAN+rVV10": -0.38, "r²SCAN": -0.26, "rev-vdW-DF2": -0.24, "PBE0-D3(BJ)": -0.55, "note": "M and X stay bonded."}, "a typical top over the free gas": {"r²SCAN+rVV10": 2.34, "r²SCAN": 2.46, "rev-vdW-DF2": 2.33, "PBE0-D3(BJ)": 2.17, "note": "It's over 3 bonds. The potential found a path of this reaction's own at only 15 of 24 random bonds. M and X stay bonded at 3 of them."}, "a typical barrier": {"r²SCAN+rVV10": 1.37, "r²SCAN": 1.37, "rev-vdW-DF2": 1.35, "PBE0-D3(BJ)": 1.37, "note": "It's over 3 bonds. The potential found a path of this reaction's own at only 15 of 24 random bonds. M and X stay bonded at 3 of them."}, "a typical energy of reaction": {"r²SCAN+rVV10": 1.25, "r²SCAN": 1.37, "rev-vdW-DF2": 1.25, "PBE0-D3(BJ)": 1.03, "note": "It's over 3 bonds. The potential found a path of this reaction's own at only 15 of 24 random bonds. M and X stay bonded at 3 of them."}}, "methods_agree_on": {"the sign of the lowest energy of reaction": true, "the sign of a typical energy of reaction": true, "the order of the bonds' tops": true, "the order of their energies of reaction": true}, "bonds": [{"cell": 1, "atoms_M_and_X": [111, 38], "chosen_for": "being typical", "outcome": "The path has one saddle. The barrier counts from another minimum of the molecule's, which lies 0.16 eV under the path's start. M and X stay bonded in the products.", "over_the_free_gas_and_the_bare_film_eV": {"before the top": {"r²SCAN+rVV10": 0.96, "r²SCAN": 1.07, "rev-vdW-DF2": 0.99, "PBE0-D3(BJ)": 0.79}, "top": {"r²SCAN+rVV10": 2.42, "r²SCAN": 2.54, "rev-vdW-DF2": 2.4, "PBE0-D3(BJ)": 2.25}, "products": {"r²SCAN+rVV10": 1.1, "r²SCAN": 1.22, "rev-vdW-DF2": 1.12, "PBE0-D3(BJ)": 0.89}}, "barrier_eV": {"r²SCAN+rVV10": 1.46, "r²SCAN": 1.46, "rev-vdW-DF2": 1.42, "PBE0-D3(BJ)": 1.46}, "r²SCAN+rVV10": {"zero-point_energies_to_add_eV": {"before the top": 0.2, "top": 0.15, "products": 0.29}, "top's_imaginary_wavenumber_with_the_rest_of_the_film_held_per_cm": 1406, "bare_film": {"M's_neighbours_Å": "N 1.71, N 1.73, N 1.75, N 1.75", "X's_neighbours_Å": "Si 1.71, Si 1.75, Si 1.78", "angles_at_X_from_M_degrees": [113, 123], "distances_Å": {"M–X": 1.75}, "Bader_charges": {"M": 3.08, "X": -2.32}, "gap_at_Γ_eV": {"r²SCAN+rVV10": 3.42, "PBE0-D3(BJ)": 5.17}}, "before the top": {"distances_Å": {"M–X": 1.74, "M–Y": 2.75, "Y–H": 0.75, "X–H": 4.28}, "Bader_charges": {"M": 3.08, "X": -2.32, "Y": -0.03, "H": -0.01}, "Y's_neighbours_Å": "H 0.75", "gap_at_Γ_eV": {"r²SCAN+rVV10": 3.43, "PBE0-D3(BJ)": 5.18}}, "top": {"distances_Å": {"M–X": 1.9, "M–Y": 1.69, "Y–H": 1.08, "X–H": 1.3}, "Bader_charges": {"M": 3.08, "X": -2.14, "Y": -0.56, "H": 0.34}, "gap_at_Γ_eV": {"r²SCAN+rVV10": 3.42, "PBE0-D3(BJ)": 5.17}}, "products": {"distances_Å": {"M–X": 1.94, "M–Y": 1.56, "Y–H": 2.26, "X–H": 1.04}, "Bader_charges": {"M": 3.05, "X": -2.04, "Y": -0.72, "H": 0.46}, "Y's_neighbours_Å": "Si 1.56", "gap_at_Γ_eV": {"r²SCAN+rVV10": 3.38, "PBE0-D3(BJ)": 5.14}}, "atoms_about_M_at_the_top_Å": "Si(M) 0.00 0.00 0.00; H(Y) -0.61 -0.88 -1.31; N -1.34 -0.76 0.77; N -0.19 1.58 -0.71; H(H) 0.38 -1.28 -1.14; N 0.79 0.71 1.43; N(X) 1.50 -0.65 -0.97; Si 0.72 2.20 0.57; Si -2.01 -1.99 -0.27; Si 1.50 -0.48 -2.70; Si 3.00 -0.92 -0.02; N -0.81 -3.22 -0.50; N 3.37 0.49 0.91; N 2.50 -2.40 0.66; N 1.04 1.14 -3.18; N -1.63 1.29 -3.04; N 0.17 -1.22 -3.60; N -2.48 -2.20 -1.99; Si -1.13 -0.05 -4.09; N 3.00 -1.20 -3.18; N 4.46 -1.12 -0.89", "rates": {"25 °C": {"log10_prefactor_per_s": 13.5, "log10_rate_once_there_per_s": -11.2, "log10_rate_at_1_bar_per_s": -35.8, "its_range_over_the_methods": [-37.8, -33.0], "free_energy_of_reaction_eV": 1.7}, "400 °C": {"log10_prefactor_per_s": 13.1, "log10_rate_once_there_per_s": 2.1, "log10_rate_at_1_bar_per_s": -12.4, "its_range_over_the_methods": [-13.2, -11.1], "free_energy_of_reaction_eV": 2.22}, "900 °C": {"log10_prefactor_per_s": 12.8, "log10_rate_once_there_per_s": 6.5, "log10_rate_at_1_bar_per_s": -4.4, "its_range_over_the_methods": [-4.9, -3.7], "free_energy_of_reaction_eV": 2.93}}}}, {"cell": 1, "atoms_M_and_X": [112, 56], "chosen_for": "a low top", "outcome": "The path has one saddle.", "over_the_free_gas_and_the_bare_film_eV": {"before the top": {"r²SCAN+rVV10": 0.85, "r²SCAN": 0.97, "rev-vdW-DF2": 0.89, "PBE0-D3(BJ)": 0.7}, "top": {"r²SCAN+rVV10": 1.5, "r²SCAN": 1.61, "rev-vdW-DF2": 1.58, "PBE0-D3(BJ)": 1.36}, "products": {"r²SCAN+rVV10": -0.02, "r²SCAN": 0.07, "rev-vdW-DF2": 0.21, "PBE0-D3(BJ)": -0.27}}, "barrier_eV": {"r²SCAN+rVV10": 0.65, "r²SCAN": 0.64, "rev-vdW-DF2": 0.69, "PBE0-D3(BJ)": 0.67}, "r²SCAN+rVV10": {"zero-point_energies_to_add_eV": {"before the top": 0.19, "top": 0.16, "products": 0.3}, "top's_imaginary_wavenumber_with_the_rest_of_the_film_held_per_cm": 1155, "bare_film": {"M's_neighbours_Å": "N 1.69, N 1.79, N 1.80, N 1.91", "X's_neighbours_Å": "Si 1.73, Si 1.79, Si 1.81", "angles_at_X_from_M_degrees": [108, 123], "distances_Å": {"M–X": 1.79}, "Bader_charges": {"M": 3.03, "X": -2.29}, "gap_at_Γ_eV": {"r²SCAN+rVV10": 3.42, "PBE0-D3(BJ)": 5.17}}, "before the top": {"distances_Å": {"M–X": 1.79, "M–Y": 2.89, "Y–H": 0.75, "X–H": 2.93}, "Bader_charges": {"M": 3.03, "X": -2.29, "Y": -0.05, "H": 0.02}, "Y's_neighbours_Å": "H 0.75", "gap_at_Γ_eV": {"r²SCAN+rVV10": 3.49, "PBE0-D3(BJ)": 5.24}}, "top": {"distances_Å": {"M–X": 2.0, "M–Y": 1.64, "Y–H": 0.97, "X–H": 1.4}, "Bader_charges": {"M": 3.01, "X": -2.12, "Y": -0.48, "H": 0.31}, "other_bonds_changed": {"made": {"Si(M)–H(H)": 1}}, "gap_at_Γ_eV": {"r²SCAN+rVV10": 3.61, "PBE0-D3(BJ)": 5.36}}, "products": {"distances_Å": {"M–X": 2.59, "M–Y": 1.46, "Y–H": 2.04, "X–H": 1.03}, "Bader_charges": {"M": 2.93, "X": -1.96, "Y": -0.67, "H": 0.44}, "Y's_neighbours_Å": "Si 1.46", "gap_at_Γ_eV": {"r²SCAN+rVV10": 3.68, "PBE0-D3(BJ)": 5.44}}, "atoms_about_M_at_the_top_Å": "Si(M) 0.00 0.00 0.00; H(Y) 0.10 -0.13 1.63; N 0.50 1.63 0.09; H(H) -0.82 0.16 1.52; N 1.57 -0.82 -0.19; N -0.26 -0.73 -1.82; N(X) -1.90 0.10 0.63; N -0.90 -2.39 0.20; Si 1.36 -1.66 -1.66; Si -2.19 -1.58 1.03; Si -0.92 -2.34 -1.56; Si 2.92 -0.68 0.82; Si -3.11 1.32 0.14; N 2.50 -1.84 2.05; N 0.32 -0.55 3.78; N -2.43 2.95 0.29; N -2.11 -2.00 2.66; N -3.90 0.62 -1.26; Si 1.76 -1.47 3.58; N -3.58 -2.29 0.32; Si -1.22 -1.34 3.96", "rates": {"25 °C": {"log10_prefactor_per_s": 13.2, "log10_rate_once_there_per_s": 2.2, "log10_rate_at_1_bar_per_s": -20.6, "its_range_over_the_methods": [-22.4, -18.2], "free_energy_of_reaction_eV": 0.59}, "400 °C": {"log10_prefactor_per_s": 12.8, "log10_rate_once_there_per_s": 8.0, "log10_rate_at_1_bar_per_s": -5.6, "its_range_over_the_methods": [-6.4, -4.5], "free_energy_of_reaction_eV": 1.1}, "900 °C": {"log10_prefactor_per_s": 12.7, "log10_rate_once_there_per_s": 9.9, "log10_rate_at_1_bar_per_s": -0.5, "its_range_over_the_methods": [-1.0, 0.1], "free_energy_of_reaction_eV": 1.78}}}}, {"cell": 2, "atoms_M_and_X": [82, 32], "chosen_for": "being typical", "outcome": "The path has one saddle. M and X stay bonded in the products.", "over_the_free_gas_and_the_bare_film_eV": {"before the top": {"r²SCAN+rVV10": 1.26, "r²SCAN": 1.38, "rev-vdW-DF2": 1.25, "PBE0-D3(BJ)": 1.07}, "top": {"r²SCAN+rVV10": 2.42, "r²SCAN": 2.53, "rev-vdW-DF2": 2.43, "PBE0-D3(BJ)": 2.23}, "products": {"r²SCAN+rVV10": 1.13, "r²SCAN": 1.24, "rev-vdW-DF2": 1.16, "PBE0-D3(BJ)": 0.88}}, "barrier_eV": {"r²SCAN+rVV10": 1.16, "r²SCAN": 1.15, "rev-vdW-DF2": 1.18, "PBE0-D3(BJ)": 1.16}, "r²SCAN+rVV10": {"zero-point_energies_to_add_eV": {"before the top": 0.22, "top": 0.14, "products": 0.3}, "top's_imaginary_wavenumber_with_the_rest_of_the_film_held_per_cm": 1316, "bare_film": {"M's_neighbours_Å": "N 1.74, N 1.74, N 1.80, N 1.84", "X's_neighbours_Å": "Si 1.66, Si 1.74, Si 1.79", "angles_at_X_from_M_degrees": [93, 145], "distances_Å": {"M–X": 1.74}, "Bader_charges": {"M": 3.04, "X": -2.31}, "gap_at_Γ_eV": {"r²SCAN+rVV10": 3.53, "PBE0-D3(BJ)": 5.2}}, "before the top": {"distances_Å": {"M–X": 1.75, "M–Y": 2.49, "Y–H": 0.75, "X–H": 2.74}, "Bader_charges": {"M": 3.04, "X": -2.3, "Y": -0.09, "H": 0.04}, "Y's_neighbours_Å": "H 0.75", "gap_at_Γ_eV": {"r²SCAN+rVV10": 3.52, "PBE0-D3(BJ)": 5.18}}, "top": {"distances_Å": {"M–X": 1.85, "M–Y": 1.64, "Y–H": 1.1, "X–H": 1.27}, "Bader_charges": {"M": 3.03, "X": -2.14, "Y": -0.57, "H": 0.38}, "other_bonds_changed": {"made": {"Si(M)–H(H)": 1}}, "gap_at_Γ_eV": {"r²SCAN+rVV10": 3.52, "PBE0-D3(BJ)": 5.17}}, "products": {"distances_Å": {"M–X": 1.87, "M–Y": 1.52, "Y–H": 2.59, "X–H": 1.04}, "Bader_charges": {"M": 3.0, "X": -2.04, "Y": -0.7, "H": 0.47}, "Y's_neighbours_Å": "Si 1.52", "gap_at_Γ_eV": {"r²SCAN+rVV10": 3.59, "PBE0-D3(BJ)": 5.25}}, "atoms_about_M_at_the_top_Å": "Si(M) 0.00 0.00 0.00; H(Y) -0.63 0.57 1.40; H(H) -1.03 -0.45 1.33; N 1.58 0.16 0.73; N 0.22 -1.07 -1.49; N(X) -0.74 -1.53 0.74; N -1.39 1.14 -0.56; Si -1.05 -2.25 -0.95; Si 1.55 0.94 2.26; N 1.42 1.98 -1.61; Si -2.52 0.14 -1.50; N 1.33 2.49 1.67; N 0.50 0.01 3.28; N -2.67 -1.61 -1.13; Si -0.51 -2.68 1.96; N -2.38 0.23 3.02; Si -0.93 0.89 3.68; N -0.74 2.62 3.42; N -1.00 -4.23 1.26; N -1.83 -2.79 3.10; Si -2.81 -1.45 3.37", "rates": {"25 °C": {"log10_prefactor_per_s": 14.0, "log10_rate_once_there_per_s": -5.5, "log10_rate_at_1_bar_per_s": -35.8, "its_range_over_the_methods": [-37.7, -32.6], "free_energy_of_reaction_eV": 1.73}, "400 °C": {"log10_prefactor_per_s": 13.4, "log10_rate_once_there_per_s": 4.8, "log10_rate_at_1_bar_per_s": -12.3, "its_range_over_the_methods": [-13.2, -10.9], "free_energy_of_reaction_eV": 2.25}, "900 °C": {"log10_prefactor_per_s": 13.2, "log10_rate_once_there_per_s": 8.2, "log10_rate_at_1_bar_per_s": -4.4, "its_range_over_the_methods": [-4.8, -3.5], "free_energy_of_reaction_eV": 2.95}}}}, {"cell": 3, "atoms_M_and_X": [82, 48], "chosen_for": "being typical", "outcome": "The path has one saddle. M and X stay bonded in the products.", "over_the_free_gas_and_the_bare_film_eV": {"before the top": {"r²SCAN+rVV10": 0.68, "r²SCAN": 0.81, "rev-vdW-DF2": 0.7, "PBE0-D3(BJ)": 0.53}, "top": {"r²SCAN+rVV10": 2.18, "r²SCAN": 2.31, "rev-vdW-DF2": 2.15, "PBE0-D3(BJ)": 2.03}, "products": {"r²SCAN+rVV10": 1.51, "r²SCAN": 1.65, "rev-vdW-DF2": 1.46, "PBE0-D3(BJ)": 1.32}}, "barrier_eV": {"r²SCAN+rVV10": 1.5, "r²SCAN": 1.51, "rev-vdW-DF2": 1.45, "PBE0-D3(BJ)": 1.5}, "r²SCAN+rVV10": {"zero-point_energies_to_add_eV": {"before the top": 0.18, "top": 0.13, "products": 0.3}, "top's_imaginary_wavenumber_with_the_rest_of_the_film_held_per_cm": 1312, "bare_film": {"M's_neighbours_Å": "N 1.70, N 1.72, N 1.73, N 1.74", "X's_neighbours_Å": "Si 1.74, Si 1.76, Si 1.79", "angles_at_X_from_M_degrees": [109, 130], "distances_Å": {"M–X": 1.74}, "Bader_charges": {"M": 3.1, "X": -2.32}, "gap_at_Γ_eV": {"r²SCAN+rVV10": 3.24, "PBE0-D3(BJ)": 4.89}}, "before the top": {"distances_Å": {"M–X": 1.75, "M–Y": 2.6, "Y–H": 0.74, "X–H": 2.12}, "Bader_charges": {"M": 3.1, "X": -2.31, "Y": 0.01, "H": -0.05}, "Y's_neighbours_Å": "H 0.74", "gap_at_Γ_eV": {"r²SCAN+rVV10": 3.26, "PBE0-D3(BJ)": 4.91}}, "top": {"distances_Å": {"M–X": 1.86, "M–Y": 1.74, "Y–H": 1.11, "X–H": 1.22}, "Bader_charges": {"M": 3.06, "X": -2.15, "Y": -0.56, "H": 0.39}, "gap_at_Γ_eV": {"r²SCAN+rVV10": 3.29, "PBE0-D3(BJ)": 4.95}}, "products": {"distances_Å": {"M–X": 1.93, "M–Y": 1.52, "Y–H": 1.96, "X–H": 1.03}, "Bader_charges": {"M": 3.03, "X": -1.99, "Y": -0.7, "H": 0.42}, "Y's_neighbours_Å": "Si 1.52", "gap_at_Γ_eV": {"r²SCAN+rVV10": 3.3, "PBE0-D3(BJ)": 4.95}}, "atoms_about_M_at_the_top_Å": "Si(M) 0.00 0.00 0.00; N -1.27 1.02 -0.55; N 0.13 -1.00 -1.41; H(Y) 1.24 0.97 -0.72; N -0.94 -0.99 1.18; N(X) 1.27 0.31 1.31; H(H) 1.71 0.71 0.25; Si 0.84 -2.42 -0.91; Si -2.56 -0.84 0.77; Si -0.86 1.97 -1.84; Si -1.96 1.93 0.72; Si 0.89 1.95 1.93; N -0.59 2.57 1.38; Si 0.09 -0.42 -3.07; N 0.23 1.28 -2.93; N 2.44 -1.99 -0.59; Si 2.09 -0.68 2.57; N -0.19 3.35 -1.20; N 1.87 3.08 1.00; N 0.92 -1.71 3.31; N 3.18 0.46 -2.49; N 2.86 0.72 3.25", "rates": {"25 °C": {"log10_prefactor_per_s": 13.3, "log10_rate_once_there_per_s": -12.0, "log10_rate_at_1_bar_per_s": -31.5, "its_range_over_the_methods": [-33.8, -29.0], "free_energy_of_reaction_eV": 2.12}, "400 °C": {"log10_prefactor_per_s": 12.8, "log10_rate_once_there_per_s": 1.6, "log10_rate_at_1_bar_per_s": -10.4, "its_range_over_the_methods": [-11.4, -9.3], "free_energy_of_reaction_eV": 2.64}, "900 °C": {"log10_prefactor_per_s": 12.6, "log10_rate_once_there_per_s": 6.1, "log10_rate_at_1_bar_per_s": -3.2, "its_range_over_the_methods": [-3.8, -2.6], "free_energy_of_reaction_eV": 3.34}}}}, {"cell": 3, "atoms_M_and_X": [100, 31], "chosen_for": "a low top", "no_result": "r²SCAN+rVV10 gave no result here. The products fell back."}, {"cell": 3, "atoms_M_and_X": [111, 22], "chosen_for": "a low top and low products", "outcome": "The path has one saddle. The products' lowest form is 0.29 eV under the path's own end. M and X stay bonded in the products.", "over_the_free_gas_and_the_bare_film_eV": {"before the top": {"r²SCAN+rVV10": 1.61, "r²SCAN": 1.73, "rev-vdW-DF2": 1.6, "PBE0-D3(BJ)": 1.4}, "top": {"r²SCAN+rVV10": 1.78, "r²SCAN": 1.89, "rev-vdW-DF2": 1.77, "PBE0-D3(BJ)": 1.61}, "products": {"r²SCAN+rVV10": -0.38, "r²SCAN": -0.26, "rev-vdW-DF2": -0.24, "PBE0-D3(BJ)": -0.55}}, "barrier_eV": {"r²SCAN+rVV10": 0.16, "r²SCAN": 0.16, "rev-vdW-DF2": 0.17, "PBE0-D3(BJ)": 0.21}, "r²SCAN+rVV10": {"zero-point_energies_to_add_eV": {"before the top": 0.24, "top": 0.14, "products": 0.26}, "top's_imaginary_wavenumber_with_the_rest_of_the_film_held_per_cm": 293, "bare_film": {"M's_neighbours_Å": "N 1.66, N 1.78, N 1.79, N 1.87", "X's_neighbours_Å": "Si 1.63, Si 1.66", "angles_at_X_from_M_degrees": [113], "distances_Å": {"M–X": 1.66}, "Bader_charges": {"M": 3.06, "X": -2.21}, "gap_at_Γ_eV": {"r²SCAN+rVV10": 3.24, "PBE0-D3(BJ)": 4.89}}, "before the top": {"distances_Å": {"M–X": 1.68, "M–Y": 2.01, "Y–H": 0.76, "X–H": 1.79}, "Bader_charges": {"M": 3.06, "X": -2.18, "Y": -0.25, "H": 0.18}, "Y's_neighbours_Å": "H 0.76", "gap_at_Γ_eV": {"r²SCAN+rVV10": 3.19, "PBE0-D3(BJ)": 4.83}}, "top": {"distances_Å": {"M–X": 1.7, "M–Y": 2.19, "Y–H": 0.87, "X–H": 1.41}, "Bader_charges": {"M": 3.07, "X": -2.12, "Y": -0.44, "H": 0.32}, "gap_at_Γ_eV": {"r²SCAN+rVV10": 2.99, "PBE0-D3(BJ)": 4.58}}, "products": {"distances_Å": {"M–X": 1.9, "M–Y": 1.51, "Y–H": 3.82, "X–H": 1.01}, "Bader_charges": {"M": 3.02, "X": -1.94, "Y": -0.68, "H": 0.43}, "Y's_neighbours_Å": "Si 1.51", "gap_at_Γ_eV": {"r²SCAN+rVV10": 3.26, "PBE0-D3(BJ)": 4.93}}, "atoms_about_M_at_the_top_Å": "Si(M) 0.00 0.00 0.00; N(X) -1.25 1.08 -0.38; N 0.67 -0.35 -1.61; N 0.92 0.64 1.40; N -0.79 -1.50 0.65; H(H) -0.13 1.80 -0.85; H(Y) 0.73 1.81 -1.01; Si -2.06 -1.80 -0.45; Si -2.56 1.03 0.61; Si -0.26 1.07 2.68; N -1.88 0.63 2.24; Si 1.75 0.88 -2.34; Si 2.36 1.68 1.49; N -3.38 -0.47 -0.23; N 1.86 3.21 0.83; N 2.64 2.30 -1.78; N 0.95 1.81 -3.66; N 0.52 3.97 -1.44; Si 2.11 3.66 -0.82; N -3.50 2.46 0.88; Si 0.69 3.43 -3.04", "rates": {"25 °C": {"log10_prefactor_per_s": 14.4, "log10_rate_once_there_per_s": 11.7, "log10_rate_at_1_bar_per_s": -24.9, "its_range_over_the_methods": [-26.8, -22.0], "free_energy_of_reaction_eV": 0.19}, "400 °C": {"log10_prefactor_per_s": 13.7, "log10_rate_once_there_per_s": 12.5, "log10_rate_at_1_bar_per_s": -7.5, "its_range_over_the_methods": [-8.3, -6.2], "free_energy_of_reaction_eV": 0.68}, "900 °C": {"log10_prefactor_per_s": 13.5, "log10_rate_once_there_per_s": 12.8, "log10_rate_at_1_bar_per_s": -1.5, "its_range_over_the_methods": [-2.0, -0.8], "free_energy_of_reaction_eV": 1.34}}}}], "run_times": ["r²SCAN+rVV10 relaxation of the film alone, in VASP, 3 runs (112 atoms): 123 to 144 s each on 16 vCPUs (AMD EPYC).", "a search for the reaction's paths with the learned potential PET-MAD and D3(BJ), 3 runs (114 atoms): 5,768 to 7,547 s each on 8 vCPUs (AMD EPYC).", "r²SCAN+rVV10 search for the saddle and its two sides, in VASP, with the learned potential PET-MAD choosing the steps, 6 runs (114 atoms): 969 to 6,136 s each on 16 vCPUs (AMD EPYC, Intel Xeon).", "r²SCAN+rVV10 relaxation of the products, in VASP, with the learned potential PET-MAD choosing the steps, 6 runs (114 atoms): 115 to 408 s each on 16 vCPUs (AMD EPYC, Intel Xeon).", "single points in r²SCAN+rVV10, then rev-vdW-DF2, then r²SCAN, then PBE0-D3(BJ), in VASP, 19 runs (2 to 114 atoms): 162 to 1,272 s each on 16 vCPUs (AMD EPYC, Intel Xeon).", "r²SCAN+rVV10 vibrations of the reacting atoms, by finite differences, in VASP, 20 runs (112 to 114 atoms): 364 to 1,523 s each on 16 vCPUs (AMD EPYC, Intel Xeon).", "r²SCAN+rVV10 single points with no spin, opposed spins and as a triplet, in VASP, 10 runs (114 atoms): 362 to 761 s each on 16 vCPUs (AMD EPYC, Intel Xeon).", "r²SCAN+rVV10 relaxation of the film once the gas is taken out, in VASP, with the learned potential PET-MAD choosing the steps, 5 runs (112 atoms): 124 to 185 s each on 16 vCPUs (AMD EPYC, Intel Xeon).", "r²SCAN+rVV10 relaxation and vibrations of the free gas, in VASP (2 atoms): 198 s on 16 vCPUs (AMD EPYC)."]}